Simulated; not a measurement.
{"step": "SiH2N(C(CH3)(NCH(CH3)2))(CH(CH3)2)* → iPr-amd* + SiH2*", "abbreviations": {"iPr-amd": "N,N'-diisopropylacetamidinate, C8H17N2"}, "face": "NiSi(111)", "about": "Part of a network of reactions for the thermal atomic layer deposition of NiSi on itself. The slab was cut from the crystal at rev-vdW-DF2's lattice (a = 5.156, b = 3.364, c = 5.600 Å), and is 8.2 Å thick, with its lowest 57% of atoms held and Ni and Si outermost. In rev-vdW-DF2 it had the lowest surface energy, by only 1 to 3%, of 39 endings of 9 low-index faces that aren't polar, each in its smallest cell, at chemical potentials midway between those of the film's equilibria with its two neighbouring solids. In rev-vdW-DF2's tests of this slab with Cl, CO and an adatom, a finer k-mesh than the energies' moved an energy of adsorption by up to 0.01 eV (0.8%), a wider cell (where the site was the same) by 0.009 eV (0.7%), and more held layers by 0.03 eV (2.3%), where the percentages are of those energies' mean size.", "method": "Plane-wave PAW DFT in our DFT code. rev-vdW-DF2 made the structures and vibrations, from starts that learned potentials proposed, and r²SCAN+rVV10, optB88-vdW and RPBE are single points on those structures. optB88-vdW is close kin to rev-vdW-DF2, so their agreement shows little, and RPBE has no dispersion, so it binds large fragments too weakly. A star marks what is adsorbed. Each fragment is alone in its cell on a clean face, where a film that grows is crowded and rough. Energies are electronic, with no zero-point energy unless they say so. The slab is Ni56Si64, with its lowest 68 atoms held, in a cell of 1.54 nm² by 27.5 Å, with a dipole correction. Its k-mesh is 2×2 shifted for structures and 3×3 shifted for energies, which are extrapolated from a Gaussian smearing of 0.2 eV. Each energy had a search for lower electronic states. rev-vdW-DF2's also tested for a magnet, and the other methods have spin only where it found one. Wavenumbers are with the slab held still, so by the reduced mass the stretch of a bond to one of its atoms is too low, by up to about half where that atom is much the lighter. Reactants and products are each at their lowest found, and apart, from runs that aren't among those timed here. Atoms count as bonded within 1.22 times the sum of their covalent radii plus 0.1 Å, and hollows of different stacking aren't told apart.", "search": "The learned potential PET-MAD began 18 scans and 40 guesses with the bonds half made, and refined the lowest, which it also tried at 24 other places. Another learned potential climbed from 32 copies of the lowest tops. DFT tried 2 of the lowest paths, and a lower one may exist. Moves between sites and conformers are taken to be faster than the step. One calculator jumped between all these structures, which is the likely cause of any warning on its trajectory's energy.", "known_errors": ["Against 15 barriers of small molecules on Ru, Rh, Ir and NiAl, derived from measurements (three are those of functionals that match molecular beams, one of them RPBE), the mean absolute error was 0.41 eV (46% of the mean size) in rev-vdW-DF2, 0.50 (55%) in r²SCAN+rVV10, 0.35 (39%) in optB88-vdW and 0.16 (18%) in RPBE. On average rev-vdW-DF2 put the 7 from the gas 0.56 eV (77%) too low, the 5 splittings on the surface 0.29 eV (31%) too low and the 3 recombinations 0.28 eV (22%) too high. In rev-vdW-DF2, 29 differences between them of over 0.2 eV (0.87 on average) were 58% off, and 86% had the right sign. So rev-vdW-DF2 missed our pass mark (0.2 eV and 25%, with differences under 50% off and 85% right in sign). RPBE met it. Trends between faces are barely tested. No measured case had a halogen, a precursor or a large ligand, or was on Mo or a silicide.", "A random 162 steps were searched again on PET-MAD alone, about three times as hard and from another seed. In rev-vdW-DF2 its top was over 0.1 eV lower (about 14% of a typical barrier) in 24, and that much higher in 11. Only 10 of the lower ones were converged saddles that lead to the products, and those were at most 0.5 eV lower.", "As a test of the program alone, VASP made r²SCAN+rVV10 single points on the same structures for 1099 steps of smaller fragments without spin. Its barriers differed from our DFT code's by a mean 0.004 eV (0.6% of their mean size), and by at most 0.03."], "outcome": "The top is a saddle that was converged on DFT's forces, with a negative curvature along its mode. DFT relaxations from its two sides gave the structures before and after it. Those could stop at 0.05 eV/Å, so either may be a shelf and no true minimum.", "top_above_the_reactants_eV": {"rev-vdW-DF2": 0.7, "r²SCAN+rVV10": 0.72, "optB88-vdW": 0.77, "RPBE": 0.88, "range": "0.18 eV, 23% of their mean size (0.07 eV without RPBE)"}, "reaction_energy_eV": {"rev-vdW-DF2": -0.41, "r²SCAN+rVV10": -0.53, "optB88-vdW": -0.41, "RPBE": -0.26, "range": "0.27 eV, 67% of their mean size (0.12 eV without RPBE)", "signs": "agree"}, "rates": {"about": "By transition-state theory, at kT/h over the highest in free energy of the top and the two sides, with no tunnelling, diffusion or count of equivalent paths. Where two fragments meet, a constant is per site, and is to be multiplied by both coverages. The adsorbate's atoms vibrate harmonically on a rigid slab, with imaginary modes and those under 50 cm⁻¹ raised to that, which understates the entropy of what is loosely bound.", "°C": [200, 300, 400], "forward": {"rev-vdW-DF2_zero_point_change_to_the_top_eV": -0.06, "rev-vdW-DF2_prefactor_over_the_top_at_300_°C_per_s": "1.4e+12", "log10_rate_constant_per_s": {"rev-vdW-DF2": [5.3, 6.5, 7.4], "r²SCAN+rVV10": [5.1, 6.3, 7.2], "optB88-vdW": [4.6, 5.9, 6.9], "RPBE": [3.4, 5.0, 6.1], "range": [1.9, 1.5, 1.3], "range_without_RPBE": [0.7, 0.6, 0.5]}}, "backward": {"rev-vdW-DF2_zero_point_change_to_the_top_eV": 0.02, "rev-vdW-DF2_prefactor_over_the_top_at_300_°C_per_s": "1.0e+13", "log10_rate_constant_per_s": {"rev-vdW-DF2": [1.0, 3.1, 4.6], "r²SCAN+rVV10": [-0.6, 1.8, 3.5], "optB88-vdW": [0.2, 2.5, 4.0], "RPBE": [0.7, 2.8, 4.4], "range": [1.6, 1.3, 1.1], "range_without_RPBE": [1.6, 1.3, 1.1]}}}, "in_rev-vdW-DF2": {"apart": {"SiH2N(C(CH3)(NCH(CH3)2))(CH(CH3)2)*": "N to 1 Si; Si to 1 Ni", "iPr-amd*": "C to 1 Si; N to 1 Si (×2)", "SiH2*": "Si to 2 Si"}, "along_the_path": {"before": {"eV_against_the_top_on_the_structures_mesh": -0.67, "parting_N17–Si18_Å": 1.86, "bonded": "N to 1 Si; Si to 1 Ni"}, "top": {"eV_against_the_top_on_the_structures_mesh": 0.0, "parting_N17–Si18_Å": 2.24, "bonded": "N to 1 Si (×2); Si to 1 Ni and 2 Si"}, "after": {"eV_against_the_top_on_the_structures_mesh": -0.16, "parting_N17–Si18_Å": 2.87, "bonded": "N to 1 Si (×2); Si to 1 Ni and 2 Si"}}, "at_the_top": {"bonds_to_the_slab_Å": {"N6–Si(s)": [1.85], "N17–Si(s)": [2.14], "Si18–Ni(s)": [2.25], "Si18–Si(s)": [2.43, 2.69]}, "own_bonds_Å": {"C1–C5": 1.5, "C5–N6": 1.34, "N6–C7": 1.5, "C7–C9": 1.53, "C7–C13": 1.53, "C5–N17": 1.37, "N17–Si18": 2.24, "Si18–H19": 1.51, "Si18–H20": 1.53, "N17–C21": 1.51, "C21–C23": 1.53, "C21–C27": 1.54}, "bader_charge_e": -0.53, "bader_charges_e": {"C1": 0.02, "C5": 0.96, "N6": -1.37, "C7": 0.3, "C9": 0.02, "C13": 0.02, "N17": -1.27, "Si18": 1.55, "C21": 0.29, "C23": 0.01, "C27": 0.01}, "work_function_eV": {"clean": 4.92, "with_it": 3.73}, "d_band_centre_of_the_bonded_atoms_when_clean_eV": -2.01, "largest_move_of_a_slab_atom_Å": 0.49, "wavenumbers_cm-1": "106i 58 63 64 81 109 127 145 152 158 162 173 185 191 214 235 252 275 304 321 346 393 404 424 439 470 496 566 594 657 696 700 748 810 844 864 900 908 916 934 939 986 1005 1018 1089 1112 1112 1113 1143 1159 1273 1284 1299 1343 1349 1351 1355 1370 1373 1394 1414 1424 1425 1431 1438 1444 1446 1450 1456 1467 1477 1774 2055 2887 2889 2938 2940 2942 2951 2970 2999 3003 3004 3007 3013 3020 3026 3037 3073 3116", "structure_Å": "C1 0.00 0.00 4.03; H2 -0.86 0.52 4.45; H3 0.89 0.62 4.22; H4 0.12 -0.94 4.56; C5 -0.16 -0.22 2.55; N6 -0.79 0.70 1.81; C7 -1.45 1.92 2.36; H8 -1.78 2.45 1.44; C9 -2.74 1.63 3.14; H10 -3.34 2.55 3.19; H11 -3.33 0.86 2.63; H12 -2.56 1.30 4.18; C13 -0.51 2.91 3.05; H14 -0.29 2.64 4.10; H15 -0.99 3.90 3.05; H16 0.44 3.00 2.50; N17 0.31 -1.37 1.98; Si18 -1.45 -2.64 1.41; H19 -2.14 -2.41 2.73; H20 -0.52 -3.85 1.56; C21 1.34 -2.21 2.69; H22 1.63 -2.92 1.89; C23 2.60 -1.42 3.06; H24 3.45 -2.12 3.14; H25 2.86 -0.68 2.30; H26 2.50 -0.91 4.03; C27 0.87 -3.09 3.86; H28 1.05 -2.63 4.84; H29 1.44 -4.03 3.84; H30 -0.20 -3.35 3.79; Si(s) -0.85 0.59 -0.04; Si(s) 0.41 -1.49 -0.16; Si(s) -2.81 -3.76 -0.27; Ni(s) -2.17 -1.34 -0.28"}}, "notes": ["Whatever has over nine atoms other than H is in a wider cell than the rest. Each energy is taken against its own cell's clean slab."], "run_times": ["a search for a fragment's poses with the learned potential PET-MAD (150 atoms): 1,849 s on 16 vCPUs (Intel Xeon).", "a search for a step's saddles with the learned potential PET-MAD (150 atoms): 2,170 s on 16 vCPUs (Intel Xeon).", "rev-vdW-DF2 search for a saddle and its ends in our DFT code, with the learned potential PET-MAD choosing the steps (150 atoms): 1,082 s on 16 vCPUs (AMD EPYC).", "rev-vdW-DF2 relaxation of a slab in our DFT code (120 atoms): 55 s on 16 vCPUs (AMD EPYC).", "rev-vdW-DF2 single point on a slab in our DFT code, with a search for lower electronic states, 3 runs (120 to 150 atoms): 36 to 688 s each on 16 vCPUs (AMD EPYC).", "r²SCAN+rVV10 single point on a slab in our DFT code, with a search for lower electronic states, 2 runs (120 to 150 atoms): 214 to 570 s each on 16 vCPUs (AMD EPYC, Intel Xeon).", "optB88-vdW single point on a slab in our DFT code, with a search for lower electronic states, 2 runs (120 to 150 atoms): 69 to 106 s each on 16 vCPUs (AMD EPYC).", "RPBE single point on a slab in our DFT code, with a search for lower electronic states, 2 runs (120 to 150 atoms): 54 to 307 s each on 16 vCPUs (AMD EPYC, Intel Xeon).", "searches for saddles and their ends with a learned potential, and not DFT (150 atoms): 39 s on one shared H100.", "rev-vdW-DF2 force constants of an adsorbate by finite differences in our DFT code, 5 runs (150 atoms): 933 to 4,259 s each on 16 vCPUs (AMD EPYC, Intel Xeon)."]}